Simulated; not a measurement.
{"formula": "TiIrGa2", "space_group": "Cmcm", "property": "Mössbauer parameters", "of": {"nucleus": "193Ir"}, "method": {"name": "r²SCAN", "program": "dft", "known_error": "These runs use's own PAW data, which differ from the ground state's."}, "notes": ["Spin–orbit coupling is left out, which can move the gradients at and beside Ir. In our tests it moved some heavy elements' by next to nothing, and Bi's in Bi₂Se₃ by over half."], "values": {"sites": {"Ir": {"isomer_shift_mm_per_s": 0.5, "quadrupole_splitting_mm_per_s": 2.28, "Vzz_1e21_V_per_m2": 14.5, "asymmetry": 0.37, "Vzz_axis": "along c"}}}, "structure": {"cell": {"a": 4.145, "b": 9.428, "c": 6.37}, "sites": [["Ti", "4c", 0, 0.0842, 0.25], ["Ir", "4c", 0, 0.803, 0.25], ["Ga", "8f", 0, 0.3705, 0.0438]], "relaxed_in": "r²SCAN", "starting_structure": "a guess, made by putting other elements into a known structure and scaling its cell"}, "ground_state": {"method": "r²SCAN", "program": "dft", "energy_above_hull_meV_per_atom": 111, "magnetic_order": "none"}, "notes_on_the_results": {"notes": ["The parameters are for atoms at rest. Velocities are for the γ ray of 73 keV. The splitting has the sign of eQVzz, for the ground level's tabulated quadrupole moment Q of +751 mb (Stone, IAEA, INDC(NDS)-0833, 2021).", "By Löwdin's projections in the DFT code, Ir's d orbitals hold 8.11 electrons, and dxy + dx²−y² − (dxz + dyz)/2 − dz² is −0.01, with z along the axis of Vzz. These counts move charge from anions to cations, so they compare only between sites with like neighbours, and to about 0.03 electron. A positive imbalance makes Vzz more positive, but uneven p orbitals, which aren't counted, often outweigh it.", "The isomer shift is against Ir metal, from the density at the nucleus by a straight line that is fitted to the measured shifts of 7 sites. So few sites make the known error itself unsure, and five of them are complex ions, which we calculated in salts of our own choice."]}, "run_times": {"this_property": ["r²SCAN single point with electric field gradients (8 atoms, 3,240 k-points): 2.0 min on 4 vCPUs (Intel Xeon).", "r²SCAN single point with electric field gradients on a coarser k-mesh as a check (8 atoms, 1,536 k-points): 26 s on 4 vCPUs (Intel Xeon).", "r²SCAN single point (8 atoms, 800 k-points): 33 s on 4 vCPUs (AMD EPYC).", "Together these used 12 vCPU-minutes."]}}